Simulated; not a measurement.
{"material": "amorphous As₂₈Ge₂₅Se₄₇", "family": "selector and phase-change alloys", "design": {"base": "Se", "second": "Ge", "second_percent": 25, "third": "As", "third_percent": 28, "fourth": null, "fourth_percent": 0}, "nominal_atomic_percent": {"As": 28.0, "Ge": 25.0, "Se": 47.0}, "method": "One cell of this glass, which learned potentials quenched from the melt and DFT then relaxed. One cell's values scatter about the glass's. The melts were cooled under a load, which was chosen to bring six trial glasses near their measured densities. So fast a quench leaves more disorder than a real glass has, and the composition may really crystallise or unmix. VASP then calculated the cells in r²SCAN+rVV10 at one k-point, without spin. A cell counts as relaxed if no force is over 0.15 eV/Å. A learned potential proposes how the ions follow a strain or a field, and directions in which it slides are pinned. That can leave one cell's modulus a fifth too high. The moduli are Voigt's averages, an upper bound. Neighbours are counted within 0.4 Å of the sum of their covalent radii but not across four-membered rings, and their means are over the atoms. The mean bond length averages each kind of bond's median. The formation energy is from the elements' crystals and molecules, whose runs had their own cutoff and k-meshes, with no correction. The electrons' responses are plain r²SCAN's. The spectrum is of independent electrons on a finer mesh, with the empty bands raised by HSE06's shift. Tauc's line is fitted where α is 100,000 to 400,000 per cm. The index is at 1550 nm, from that spectrum alone. The index leaves out the defects' absorption, below the Tauc gap or under 0.25 eV in r²SCAN. A nearly gapless cell's index can be a fifth from the others'.", "check_against_measurements": {"summary": "Against measurements on chalcogenide films and glasses, this method's mean error, and its root-mean-square error in a change, were: density 3% low and 4% (32 cases, and 1 with no value); Young's modulus 14% low and 20% (32 cases); index 7% high and 11% (18 cases); dielectric constant κ 4% high and 24% (8 cases, and 2 with no value); Tauc gap 22% low and 29% (27 cases). Over amorphous materials of all sorts, they were 1% high and 2% for 50 bond lengths, and 1% high and 13% for 53 coordination numbers. Between like materials the Tauc gap did no better than predicting no change. There were too few cases to judge dielectric constant κ. No formation energy or thermal conductivity was compared.", "properties": {"density": {"bar": "met", "least_change_taken_as_resolved": "10%"}, "Young's modulus": {"bar": "missed, with an error in a change of 20%, against a bar of 13% and 44% for predicting no change", "least_change_taken_as_resolved": "22%"}, "refractive index": {"bar": "missed, with an error in a change of 11%, against a bar of 3.5% and 22% for predicting no change", "least_change_taken_as_resolved": "13%"}, "mean bond length": {"bar": "missed, with an error in a change of 2.7% among films, against a bar of 2% and 22% for predicting no change", "least_change_taken_as_resolved": "4%"}, "mean coordination number": {"bar": "missed, with an error in a change of 13% (15% among films), against a bar of 10% and 69% for predicting no change", "least_change_taken_as_resolved": "17%"}}, "failed": {"Tauc gap, between like materials": "an error in a change of 29%, against a bar of 9% and 24% for predicting no change"}}, "atoms_in_the_cell": {"As": 28, "Ge": 25, "Se": 47}, "density_g_per_cm3": 4.501, "youngs_modulus_gpa": 21.718, "mean_coordination": 2.8, "mean_bond_length_angstrom": 2.426, "formation_energy_ev_per_atom": -0.106, "bulk_modulus_gpa": 17.789, "shear_modulus_gpa": 8.376, "failures": [], "structure_from_the_learned_potential": {"cubic_cell_side_angstrom": 14.207, "positions_angstrom": {"As": [[11.179, 3.407, 5.78], [6.719, 3.014, 8.011], [5.507, 8.116, 9.94], [12.904, 6.694, 6.754], [8.745, 1.683, 8.546], [12.907, 5.714, 9.026], [6.814, 3.971, 2.517], [6.336, 4.807, 9.694], [7.354, 4.511, 6.174], [10.64, 5.816, 6.144], [13.281, 11.757, 2.154], [4.749, 1.723, 4.592], [12.209, 13.636, 0.964], [10.24, 12.41, 0.11], [10.753, 3.137, 8.23], [7.178, 12.578, 10.774], [13.43, 13.059, 13.076], [8.799, 5.559, 11.556], [6.238, 10.923, 7.272], [8.721, 0.689, 6.3], [13.243, 10.821, 6.058], [0.536, 11.678, 7.889], [11.828, 11.147, 12.853], [5.484, 4.062, 4.605], [3.977, 10.071, 9.558], [8.386, 11.881, 7.929], [13.405, 10.16, 0.268], [5.169, 12.157, 9.152]], "Ge": [[0.325, 6.023, 2.844], [2.047, 2.221, 13.83], [4.01, 10.398, 3.02], [9.135, 6.19, 0.98], [11.934, 0.246, 11.707], [1.715, 8.976, 12.304], [8.825, 9.858, 9.244], [2.963, 7.797, 5.35], [8.885, 2.853, 5.187], [13.751, 13.855, 8.528], [5.078, 9.617, 13.959], [4.205, 6.967, 8.146], [4.968, 0.555, 12.619], [4.861, 6.697, 2.126], [6.274, 12.38, 5.256], [12.441, 6.545, 0.168], [11.935, 8.643, 1.529], [0.988, 2.461, 2.503], [1.675, 8.643, 0.636], [9.583, 11.252, 5.897], [1.479, 0.567, 5.745], [0.367, 2.665, 10.571], [6.476, 2.97, 11.342], [11.884, 8.967, 7.139], [13.95, 7.341, 10.625]], "Se": [[3.895, 7.379, 14.147], [10.995, 4.747, 0.867], [2.236, 12.657, 6.541], [2.652, 6.132, 3.635], [8.484, 2.278, 2.924], [5.336, 1.115, 10.322], [13.063, 7.744, 3.549], [1.205, 0.521, 9.998], [11.586, 13.655, 9.475], [5.21, 7.503, 6.005], [3.068, 3.221, 1.566], [5.748, 2.596, 13.583], [8.886, 3.184, 11.477], [2.827, 0.012, 13.439], [11.579, 12.548, 5.988], [9.585, 8.508, 1.051], [12.448, 2.613, 11.646], [1.954, 7.516, 7.479], [4.65, 12.631, 3.556], [2.14, 3.571, 11.916], [5.798, 8.901, 2.886], [9.685, 5.305, 8.318], [7.479, 7.997, 8.55], [12.175, 6.445, 12.028], [8.028, 5.958, 3.088], [6.265, 0.438, 6.231], [14.052, 2.084, 0.461], [8.065, 10.418, 11.431], [13.959, 3.939, 3.88], [2.03, 6.901, 11.14], [0.51, 5.827, 0.496], [2.225, 9.847, 4.482], [7.459, 5.907, 13.498], [14.121, 9.714, 10.873], [0.54, 4.201, 8.71], [4.078, 4.692, 8.816], [1.185, 0.284, 3.409], [13.583, 1.116, 6.656], [6.209, 12.776, 12.996], [9.773, 14.169, 12.675], [9.942, 8.917, 5.732], [11.121, 9.258, 9.411], [3.14, 10.908, 0.854], [3.079, 2.293, 6.194], [3.544, 10.527, 11.885], [8.247, 11.892, 4.036], [11.296, 10.688, 2.914]]}}, "structure_relaxed_by_dft": {"cubic_cell_side_angstrom": 14.117, "positions_angstrom": {"As": [[11.126, 3.181, 5.84], [6.606, 3.278, 8.228], [5.267, 8.032, 9.829], [12.965, 6.532, 6.64], [8.619, 1.741, 8.687], [12.887, 5.49, 8.867], [6.664, 4.105, 2.623], [6.413, 4.912, 10.169], [7.34, 4.612, 6.272], [10.733, 5.655, 5.943], [13.192, 11.669, 2.2], [4.714, 1.884, 4.565], [12.111, 13.568, 1.016], [10.182, 12.293, 0.145], [10.644, 3.15, 8.306], [7.181, 12.418, 10.78], [13.382, 13.033, 13.053], [8.631, 5.401, 11.322], [6.181, 10.917, 7.278], [8.549, 0.712, 6.471], [13.194, 10.649, 6.067], [0.598, 11.485, 7.933], [11.77, 11.102, 12.747], [5.377, 4.241, 4.78], [3.883, 10.082, 9.369], [8.396, 11.749, 7.934], [13.33, 10.107, 0.258], [5.134, 12.171, 9.152]], "Ge": [[0.328, 5.986, 2.803], [2.134, 2.208, 13.773], [3.983, 10.432, 2.85], [8.977, 6.249, 0.847], [11.922, 0.294, 11.67], [1.625, 8.874, 12.117], [8.714, 9.663, 9.178], [2.827, 7.973, 5.198], [8.762, 2.846, 5.295], [13.741, 13.686, 8.537], [5.019, 9.508, 13.652], [4.111, 6.957, 7.874], [5.05, 0.456, 12.714], [4.815, 6.674, 2.021], [6.21, 12.383, 5.269], [12.317, 6.506, 0.129], [11.826, 8.599, 1.462], [0.977, 2.422, 2.521], [1.668, 8.575, 0.544], [9.516, 11.066, 5.89], [1.504, 0.417, 5.669], [0.527, 2.621, 10.504], [6.638, 2.9, 11.578], [11.824, 8.766, 7.102], [13.799, 7.184, 10.473]], "Se": [[3.84, 7.241, 13.938], [10.801, 4.746, 0.781], [2.31, 12.485, 6.59], [2.623, 6.129, 3.619], [8.283, 2.363, 3.022], [5.459, 1.112, 10.456], [13.009, 7.741, 3.47], [1.298, 0.428, 10.006], [11.561, 13.549, 9.461], [5.097, 7.828, 5.801], [3.075, 3.22, 1.638], [5.885, 2.4, 13.79], [9.041, 3.048, 11.704], [2.893, 14.091, 13.517], [11.508, 12.356, 6.081], [9.5, 8.547, 0.788], [12.502, 2.658, 11.549], [1.855, 7.804, 7.342], [4.629, 12.64, 3.514], [2.308, 3.529, 11.841], [5.769, 8.93, 2.688], [9.683, 5.392, 8.122], [7.292, 7.851, 8.486], [12.068, 6.302, 11.908], [7.949, 6.112, 3.011], [6.103, 0.527, 6.294], [14.015, 2.051, 0.436], [8.011, 10.207, 11.388], [13.835, 3.91, 3.871], [2.011, 6.816, 10.926], [0.465, 5.74, 0.449], [2.036, 9.883, 4.079], [7.278, 5.95, 13.298], [13.94, 9.585, 10.687], [0.783, 4.197, 8.676], [4.081, 4.669, 7.952], [1.111, 0.197, 3.334], [13.55, 0.993, 6.641], [6.188, 12.504, 13.009], [9.741, 14.073, 12.636], [9.85, 8.719, 5.715], [11.01, 9.066, 9.356], [3.13, 10.862, 0.667], [2.934, 2.283, 6.093], [3.392, 10.488, 11.688], [8.188, 11.848, 4.069], [11.188, 10.604, 2.933]]}}, "run_times": ["melt and quench on a learned NEP in LAMMPS, and an anneal on PET-MAD-S 1.6, 6 runs (100 atoms): 1,030 to 1,345 s each on 4 vCPUs (AMD EPYC).", "r²SCAN+rVV10 relaxation in VASP, 6 runs (100 atoms): 413 to 2,375 s each on 16 vCPUs (AMD EPYC, Intel Xeon).", "r²SCAN response to a field in VASP, with no result: 105 s on 16 vCPUs (AMD EPYC).", "r²SCAN+rVV10 elastic constants in VASP, 6 runs (100 atoms): 961 to 1,652 s each on 16 vCPUs (AMD EPYC, Intel Xeon).", "HSE06 levels in VASP, 4 runs (100 atoms): 191 to 255 s each on 16 vCPUs (AMD EPYC, Intel Xeon).", "r²SCAN optical spectrum in VASP, 4 runs (100 atoms): 393 to 1,103 s each on 16 vCPUs (AMD EPYC).", "r²SCAN response to a field in VASP, 3 runs (100 atoms): 1,775 to 3,276 s each on 16 vCPUs (AMD EPYC).", "r²SCAN+rVV10 force constants in VASP, 3 runs (100 atoms): 617 to 735 s each on 16 vCPUs (AMD EPYC, Intel Xeon)."]}